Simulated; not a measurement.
{"formula": "TbCo2B2", "space_group": "I4/mmm", "property": "surface energy and work function", "of": {"face": "(0 0 1)", "termination": "half a plane of Tb, with B at 1.47 Å beneath it as cut"}, "method": {"name": "r²SCAN on a slab", "program": "our DFT code", "known_error": "In our r²SCAN tests, work functions were 0.2 eV too low on average and up to 0.7 (37 faces of 16 crystals), and five elements' mean surface energies within 21% of measurement; compounds' are untested."}, "notes": ["The slab has no spin, so any moment that Co would take up at the face is left out.", "The surface stress is rough: in our test on one face of a metal, it went from 0.8 to 1.9 N/m with the mesh and the thickness.", "The cut leaves half of one plane on each side, and a face that ends in a whole plane can have very different values.", "The cut breaks 32.0 Tb–B (2.90 Å), 32.0 Tb–Co (2.95 Å) and 16.0 Tb–Tb (3.53 Å) bonds per nm², for the two new faces together.", "The slab is bare and stoichiometric. A learned potential (PET-OMat) chose its cut and starting positions, from which r²SCAN relaxed it. A reconstruction may have been missed, and no other thickness was tried.", "The remaining notes are on the crystal's structure and ground state.", "Tb is calculated as trivalent, with its 4f electrons held in the core, so their moment and levels are left out. Its PAW file is pslibrary's, regenerated with an added f projector that was set by agreement with VASP."], "caution": "Some of these results are doubtful; see the notes after them.", "structure": {"cell": {"a": 3.534, "c": 9.434}, "sites": [["Tb", "2a", 0, 0, 0], ["Co", "4d", 0, 0.5, 0.25], ["B", "4e", 0, 0, 0.3445]], "relaxed_in": "r²SCAN", "starting_structure": "a calculated one from the Materials Project", "slab": {"atoms": 30, "thickness_A": 14.2, "surface_cell": {"a": 5.0, "b": 5.0, "gamma": 90.0}}}, "values": {"surface_energy_J_per_m2": 2.08, "work_function_eV": 1.99, "tensile_surface_stress_averaged_over_directions_N_per_m": 1.1, "outer_atoms_move_out_from_slab_middle_A": {"Tb": -0.32}}, "ground_state": {"method": "r²SCAN", "program": "our DFT code", "energy_above_hull_meV_per_atom": 0, "magnetic_order_without_4f_moments": "none"}, "notes_on_the_results": {"notes": ["Those differ slightly, which adds to the error of any difference between the runs, and can by itself fail a check.", "Another cut of this face gives 2.02 J/m², as the mean of its two sides.", "The remaining notes are on the crystal's structure and ground state.", "Learned potentials relaxed some other structures of this formula and put them higher, and DFT didn't calculate them, so one may still be lower."]}, "run_times": {"this_property": ["The learned potential PET-OMat, first guess at the structure, which DFT may not use (5 atoms): 11 s on 4 vCPUs (AMD EPYC).", "The learned potential PET-OMat, screening and relaxations of candidate slabs, 3 runs (at most 112 atoms): from 41 s (1 face) to 1.8 min (12 faces) on 16 vCPUs, summing to 3.2 min.", "Our DFT code, r²SCAN relaxation in a fixed cell, 4 runs (cell with vacuum): from 10 s (15 atoms, 121 k-points, 5 steps) to 1.9 min (25 atoms, 121 k-points, 6 steps) on 16 vCPUs, summing to 4.0 min.", "Our DFT code, r²SCAN single point, 4 runs: from 53 s (5 atoms, 5,120 k-points) to 97 s (5 atoms, 3,584 k-points) on 4 vCPUs (Intel Xeon), summing to 4.5 min.", "Our DFT code, r²SCAN single point, 3 runs: from 10 s (10 atoms, 1,694 k-points) to 2.6 min (30 atoms, 128 k-points, cell with vacuum) on 16 vCPUs, summing to 3.2 min.", "Our DFT code, r²SCAN single point (30 atoms, 121 k-points, cell with vacuum): 76 s on 16 vCPUs (Intel Xeon).", "Together these used 3.5 vCPU-hours.", "These runs were for 4 cuts of its faces together."]}}